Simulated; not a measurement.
{"formula": "Mg2PaOsO8", "space_group": "Cmmm", "property": "band gap", "method": {"name": "HSE06, without phonons or spin–orbit coupling", "program": "dft", "known_error": "In our one test on a magnet of a 4d or 5d metal HSE06's gap was about 2 eV wider than the measured one, and in 44 magnetic insulators of 3d metals it missed by 0.7 eV on average."}, "notes": ["Whether the gap is direct is judged in the zone of the magnetic cell, which is twice as large as the crystal's primitive cell and folds its bands.", "Spin–orbit coupling, which is left out, may narrow this gap, as it does those of UO₃'s forms by 0.4 to 1.0 eV (Wei et al., 2025).", "Without it, HSE06's gaps for four of those are 0.3 to 1.3 eV wider than the measured ones.", "An atomic sphere holds only a third to three quarters of a 4d or 5d ion's spin.", "The remaining notes are on the crystal's structure and ground state.", "Few compounds of Pa have been made, so a missing competing phase is likelier than usual.", "The magnetic orders were compared without spin–orbit coupling, which is strong on Os, and can change which is lowest.", "r²SCAN can choose the wrong magnetic order, or give one to a crystal that really has none."], "caution": "Some of these results are doubtful; see the notes after them.", "values": {"band_gap_eV": 1.41, "gap_type": "indirect", "least_direct_gap_eV": 1.6, "band_gap_with_spin_orbit_eV": null, "sizes_of_the_largest_moments_within_atomic_spheres_μB": {"Os": 0.4}}, "structure": {"cell": {"a": 6.564, "b": 6.646, "c": 6.556}, "sites": [["Mg", "4k", 0, 0, 0.2554], ["Pa", "2b", 0.5, 0, 0], ["Os", "2c", 0.5, 0, 0.5], ["O", "4g", 0.1945, 0, 0], ["O", "4h", 0.2236, 0, 0.5], ["O", "8n", 0, 0.3049, 0.2844]], "relaxed_in": "r²SCAN", "starting_structure": "a calculated one from the Alexandria database"}, "ground_state": {"method": "r²SCAN", "program": "dft", "energy_above_hull_meV_per_atom": 35, "band_gap_eV": 0.34, "band_gap_with_spin_orbit_eV": 0.29, "magnetic_order": "antiferromagnetic"}, "notes_on_the_results": {"notes": ["HSE06 can hold up moments and open a false gap in a compound of a 4d or 5d metal that is really a metal, as many ruthenates and molybdates are.", "HSE06 with spin–orbit coupling isn't set up here for magnets. The change that the coupling makes in r²SCAN would leave a gap of 1.36 eV, but what it does to this partly filled shell there needn't hold in HSE06."]}, "run_times": {"this_property": ["HSE06 single point with band energies (24 atoms, 36 k-points, bands at 7 k-points, spin-polarised): 6.9 min on 16 vCPUs (Intel Xeon)."]}}